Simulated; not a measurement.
{"property": "capture of carriers at a defect's level", "host": "α-Al₂O₃", "formula": "Al2O3", "space_group": "R-3c", "defect": "F on a site of O next to Ge on a site of Al", "symbol": "F_O–Ge_Al", "level": "(+2/+1)", "method": "Every value is calculated by DFT, and not measured, in our plane-wave PAW DFT code. Each is under its method's name: the screened hybrid HSE06; DD-r²SCAN, which is r²SCAN with a share of 1/ε∞ = 0.322 of unscreened exact exchange; the middle-range hybrid HISS; or plain r²SCAN, whose gap is too narrow. The cell has 190 sites, on r²SCAN's lattice, with one mean-value k-point and smooth cutoffs centred on 510 eV (HSE06 and HISS) and 570 eV (DD-r²SCAN and r²SCAN). Each charge's start came from a search of many sites, shapes and spins in r²SCAN and HSE06, on an earlier build. HSE06 relaxed those starts. To find two states that a downhill path joins, one charge's structure is then given the other charge and relaxed. Each method relaxed both states at those spins, and followed each along the line through the minima, with closed shells kept unpolarised. Lower electronic states were searched for at both minima's structures, and not at the other points. The points take a looser SCF tolerance than the default, which moved a test's energy by under 0.2 meV. Where the carrier leaves its orbital on the defect, the difference of the two curves is extended as a straight line. Levels have Kumagai and Oba's correction (Phys. Rev. B 89, 195205), and count from that method's own band edges. The ions beyond the cell are added, as a second vibration that a point charge displaces, to the relaxation energies, Huang–Rhys factors, light, barriers and cross-sections. Cross-sections follow Alkauskas, Yan and Van de Walle (Phys. Rev. B 90, 075202), on each method's anharmonic curves. All take HSE06's electron–phonon coupling with the bands within 26 meV of the edge, uncorrected for the cell's charge, and a point charge's Sommerfeld factor at HSE06's harmonic mean mass. That analysis is by our own code. There is no spin–orbit coupling, dispersion term, vibrational entropy or narrowing of the gap by vibrations.", "lab_check": {"result": "This kind missed most of the marks that were set before it was compared with measurements. Only its levels passed. The figures are HSE06's, mostly for Si, Ge and GaN, and no gate oxide or silicon nitride was checked.", "levels": "Passed in HSE06 and DD-r²SCAN, and missed in the other two. 55 of 57 were found, and missed by 0.13 eV on average (10% of the gap), and by up to 0.67. DD-r²SCAN's missed by 0.13, HISS's by 0.18 and r²SCAN's by 0.28. Differences within a host missed by 0.14 eV, which is 90% of their mean size, though those over 0.2 eV had the right sign in 93% of pairs. The only three in oxides (Ga₂O₃ and ZnO) were all about 0.4 eV too shallow (34 to 71% of their depth). HSE06's gaps of GaN and AlN are 8% too narrow, and the other hybrids' 5 to 16% too wide. Oxides' gaps may be further off.", "relaxation_energies": "Missed. 20 were too large by 0.17 eV on average (53% of the measured mean), as an offset and not a factor, and the other hybrids' were larger still. In GaN about 0.07 eV of that comes from how the measured ones are defined. Changes within a host were good to 28%, and those over 0.1 eV had the right sign in 96% of pairs. Ten phonon energies were 37% too low, largely as they leave out the ions beyond the cell.", "light": "Missed. All 16 energies were too low, by 0.45 eV on average (17%; DD-r²SCAN's missed by 12% and HISS's by 11%) and by up to 1.3 in ZnO, though changes over 0.2 eV within a host all had the right sign. Ten widths in GaN were within 11% on average, but their order was unreliable.", "cross_sections": "Missed badly. 30 of 44 got a value. The 16 that release under three times their relaxation energy were off by a median factor of 10, and by up to 10⁵. The other 14 were off by a median factor of about 6,000, and by up to 10¹⁰ or more, nearly all too low, as were all 7 at attractive centres.", "barriers": "Missed. The cross-sections' own had a value for only 11, which missed by 0.02 eV on average, or as much as their size. Of the 16 classical barriers on the curves, 8 were under 0.1 eV, and the rest were 0.12 to 2.3 eV. So a high barrier or a small cross-section here doesn't show that the real capture is slow."}, "known_error": "A random sample, of 69 levels of 25 defects, was repeated in HSE06 in a cell about twice as large, at one k-point. In gaps over 2 eV the levels moved by 0.3% of the gap on average, the relaxation energies by 1.5% of their mean and the barriers by 5% of theirs. In narrower gaps those were 1.3%, 7% and 27%, the last mostly in a few cases. Cross-sections typically moved under twofold, but at worst by over 10⁵ (in Ge). By the later, fuller set of those repeats, about one in nine distances between the minima, and one in seven Huang–Rhys factors, moved by 10% or more. Searching 26 crossings in all coordinates changed their barriers by about 20% of their mean, and lowered 5 by over 0.1 eV. In a small cell, VASP's HSE06 repeated 172 sums of the two relaxation energies to 0.3% of their mean in the wider gaps, and to 0.5% in the narrower. In one more it ended in another electronic state, and was 55% higher. A barrier that rests on an extended curve is rough. Searching 61 defects again, with three times the random moves, found a lower state at 7 of their 183 stable charges (4%).", "definitions": "Q is the mass-weighted distance along the straight line from the higher charge's minimum (x = 0) to the lower's (x = 1). A charge's relaxation energy is its energy at the other's structure above its own minimum. Its phonon energy is from the cell's curvature along Q about that minimum, and its Huang–Rhys factor counts the phonons in its relaxation. A barrier on the curves is the least classical energy at which the two states meet, with the carrier at its band's edge. Tunnelling or a crossing off the line can make a real activation energy far lower, and a repulsive centre's field adds to it. Marcus's is (released − λ)²/4λ, for the mean relaxation energy λ, where the two are within twofold. A capture is inverted if it releases more than the final charge's relaxation energy. Light's energies are vertical ones, between the level and that band's edge. They're given where they lie in the gap and both charges keep the carrier on the defect, and don't show that it glows. A width is at half height, for a Gaussian. It takes one vibration along the line for all those in the cell, and so is narrower than they would give wherever soft and stiff ones both take part. A cross-section is for direct capture by many phonons alone, into one final structure, and is the coefficient over √(3kT/m), with the density-of-states mass. It leaves out capture through excited or hydrogen-like states, other vibrations, Auger capture and light, so a real one can be far larger. The carrier is taken to be in its band, though many oxides trap holes by themselves. A host's atom between the sites, with an empty site beside it, has sometimes just swung aside by about 1 Å, with its bonds whole. A small v is a vacancy.", "notes_with_values_in_HSE06_unless_they_name_another_method": ["Some of these results are doubtful; see the notes after them."], "band_gap_eV": {"HSE06": 8.11, "DD-r²SCAN": 10.15, "HISS": 9.45, "r²SCAN": 7.15}, "level_above_valence_band_eV": {"HSE06": 4.68, "DD-r²SCAN": 5.77, "HISS": 5.42, "r²SCAN": 3.79}, "distance_between_the_minima_u½Å": {"HSE06": 2.38, "DD-r²SCAN": 2.53, "HISS": 2.48, "r²SCAN": 2.38}, "longest_move_of_an_atom_Å": {"HSE06": 0.33, "DD-r²SCAN": 0.37, "HISS": 0.35, "r²SCAN": 0.34}, "part_of_each_relaxation_energy_from_ions_beyond_the_cell_eV": 0.39, "states": [{"charge": 2, "net_spin_μB": 0, "structure_in_HSE06": "One Ge lies on a 6-fold site of Al, with 5 O at 1.82 to 1.92 Å and 1 F at 2.01 Å. One F lies on a 4-fold site of O, with 3 Al at 1.94 to 2.19 Å and 1 Ge at 2.01 Å. Those two atoms are 2.01 Å apart.", "relaxation_energy_eV": {"HSE06": 2.14, "DD-r²SCAN": 2.34, "HISS": 2.34, "r²SCAN": 2.07}, "phonon_energy_meV": {"HSE06": 55, "DD-r²SCAN": 55, "HISS": 56, "r²SCAN": 54}, "Huang_Rhys_factor": {"HSE06": 35.0, "DD-r²SCAN": 39.0, "HISS": 38.0, "r²SCAN": 35.0}}, {"charge": 1, "net_spin_μB": 1, "structure_in_HSE06": "One Ge lies on a 6-fold site of Al, with 5 O at 1.88 to 2.12 Å and 1 F at 2.30 Å. One F lies 0.31 Å from a 4-fold site of O, with 3 Al at 1.82 to 2.11 Å, 1 Ge at 2.30 Å and 1 O at 2.35 Å. Those two atoms are 2.30 Å apart.", "relaxation_energy_eV": {"HSE06": 2.36, "DD-r²SCAN": 2.71, "HISS": 2.66, "r²SCAN": 2.31}, "phonon_energy_meV": {"HSE06": 54, "DD-r²SCAN": 54, "HISS": 55, "r²SCAN": 53}, "Huang_Rhys_factor": {"HSE06": 40.0, "DD-r²SCAN": 46.0, "HISS": 45.0, "r²SCAN": 40.0}}], "electron_capture": {"reaction": "F_O–Ge_Al(+2) + e⁻ → F_O–Ge_Al(+1)", "centre": "attractive", "energy_released_eV": {"HSE06": 3.44, "DD-r²SCAN": 4.38, "HISS": 4.03, "r²SCAN": 3.36}, "barrier_rests_on_an_extended_curve_in": "HSE06, DD-r²SCAN, HISS and r²SCAN", "Marcus's_barrier_eV": {"HSE06": 0.16, "DD-r²SCAN": 0.34, "HISS": 0.23, "r²SCAN": 0.15}, "emitted_light_eV": {"HSE06": 1.08, "DD-r²SCAN": 1.67, "HISS": 1.37, "r²SCAN": 1.04}, "its_width_at_0_K_eV": {"HSE06": 0.85, "DD-r²SCAN": 0.93, "HISS": 0.94, "r²SCAN": 0.83}, "absorbed_light_that_frees_the_carrier_eV": {"HSE06": 5.58, "DD-r²SCAN": 6.72, "HISS": 6.37, "r²SCAN": 5.43}, "direct_multiphonon_cross_section_at_300_K_cm²": {"HSE06": 8.5e-14, "DD-r²SCAN": 4.4e-15, "HISS": 2.9e-14, "r²SCAN": 9.4e-14}, "its_range_among_the_hybrids_in_decades": 1.3, "in_HSE06": {"coupling_eV_per_u½Å": 0.15, "coupling_taken_at": "F_O–Ge_Al(+1)", "Sommerfeld_factor_at_300_K": 20.0, "coefficient_at_300_K_cm³_per_s": 1.6e-06, "cross_section_cm²": {"150 K": 1.2e-13, "450 K": 9.1e-14}, "its_activation_energy_near_300_K_eV": 0.0}}, "hole_capture": {"reaction": "F_O–Ge_Al(+1) + h⁺ → F_O–Ge_Al(+2)", "centre": "repulsive", "energy_released_eV": {"HSE06": 4.68, "DD-r²SCAN": 5.77, "HISS": 5.42, "r²SCAN": 3.79}, "Marcus's_barrier_eV": {"HSE06": 0.65, "DD-r²SCAN": 1.04, "HISS": 0.85, "r²SCAN": 0.29}, "emitted_light_eV": {"HSE06": 2.53, "DD-r²SCAN": 3.43, "HISS": 3.08, "r²SCAN": 1.72}, "its_width_at_0_K_eV": {"HSE06": 0.8, "DD-r²SCAN": 0.82, "HISS": 0.83, "r²SCAN": 0.77}, "absorbed_light_that_frees_the_carrier_eV": {"HSE06": 7.04, "DD-r²SCAN": 8.48, "HISS": 8.08, "r²SCAN": 6.11}, "direct_multiphonon_cross_section_at_300_K_cm²": {"HSE06": "under 1e-24", "DD-r²SCAN": "under 1e-24", "HISS": "under 1e-24", "r²SCAN": 7.7e-22}, "in_HSE06": {"coupling_eV_per_u½Å": 0.025, "coupling_taken_at": "F_O–Ge_Al(+2)", "Sommerfeld_factor_at_300_K": 0.0013}}, "agreement_between_methods": {"the_level_lies": {"in the gap's upper half": "HSE06, DD-r²SCAN, HISS and r²SCAN"}, "the_lower_barrier_on_the_curves_is": {"the electron's": "HSE06, DD-r²SCAN, HISS and r²SCAN"}, "the_electron's_capture_is": {"inverted": "HSE06, DD-r²SCAN, HISS and r²SCAN"}, "the_hole's_capture_is": {"inverted": "HSE06, DD-r²SCAN, HISS and r²SCAN"}, "range_of_λ_among_the_hybrids_as_percent_of_its_mean": 11}, "atoms_in_HSE06": {"orbital_that_takes_the_carrier": "By Löwdin's projections at x = 0.5 and one k-point, which can make like atoms differ, it has 49% on Ge1 (mostly s), 9% on O2 (mostly p), 9% on O1 (mostly p), 8% on O5 (mostly p), 7% on O4 (mostly p) and 5% on F1 (mostly p), and 1% on the half of the atoms that is furthest from the defect.", "bonds_and_near_distances_that_change_most_Å_from_+2_to_+1": ["Ge1–F1 2.008 → 2.302", "Al2–F1 2.184 → 1.955", "O5–Ge1 1.918 → 2.123", "O4–Ge1 1.909 → 2.086", "Al1–F1 1.941 → 1.821", "O2–Al4 2.049 → 1.934"], "columns": "atom | place at x = 0, in Å from the defect's middle | move to x = 1, in Å | moments at x = 0 and 1, in μB | Bader charges likewise", "nearest_atoms": ["Ge1 | 0.44 0.76 -0.48 | 0.01 0.02 0.12 | 0.00 0.42 | 2.60 1.98", "F1 | -0.44 -0.76 0.48 | -0.19 -0.26 0.09 | 0.00 0.08 | -0.90 -0.94", "O1 | 1.99 0.56 0.45 | 0.15 0.02 0.01 | 0.00 0.11 | -1.55 -1.58", "O2 | -0.37 2.09 0.45 | -0.03 0.17 0.03 | 0.00 0.11 | -1.55 -1.59", "O3 | 1.08 1.96 -1.72 | 0.00 0.00 0.03 | 0.00 0.01 | -1.59 -1.60", "O4 | 1.10 -0.59 -1.67 | 0.04 -0.04 -0.08 | 0.00 0.08 | -1.59 -1.63", "O5 | -1.07 0.61 -1.65 | -0.06 0.00 -0.11 | 0.00 0.09 | -1.59 -1.63", "Al1 | 0.44 -2.22 1.41 | -0.01 -0.02 0.00 | 0.00 0.01 | 2.59 2.60", "Al2 | -2.11 -0.75 1.89 | 0.03 -0.03 -0.03 | 0.00 0.00 | 2.59 2.59", "Al3 | -2.13 -0.76 -0.91 | 0.03 0.02 -0.02 | 0.00 0.01 | 2.59 2.59", "Al4 | 0.38 3.40 1.83 | -0.01 0.01 -0.01 | 0.00 0.00 | 2.59 2.59"]}, "curves_in_HSE06": {"columns": "x | Q in u½Å | the cell's energy in eV above its own minimum, of F_O–Ge_Al(+2) | of F_O–Ge_Al(+1). Brackets mark a point that the curve leaves out, as one charge's electrons are changing their state there or before it, and a dash one that wasn't obtained.", "points": ["-1.02 | -2.42 | 2.627 | –", "-0.77 | -1.83 | 1.422 | –", "-0.52 | -1.24 | 0.619 | (3.660)", "-0.27 | -0.64 | 0.157 | (2.913)", "0.00 | 0.00 | 0.000 | 1.963", "0.25 | 0.59 | 0.123 | 1.128", "0.50 | 1.19 | 0.471 | 0.501", "0.75 | 1.78 | 1.021 | 0.124", "1.00 | 2.38 | 1.750 | 0.000", "1.26 | 3.00 | 2.695 | 0.136", "1.56 | 3.70 | 3.935 | 0.593", "1.86 | 4.43 | 5.407 | 1.392", "2.19 | 5.20 | 7.160 | 2.590"]}, "host_crystal": {"primitive_cell_Å": ["-4.7596 0.0000 0.0000", "2.3798 -4.1219 0.0000", "-2.3798 1.3740 4.3321"], "supercell_matrix": [[-2, -3, -1], [0, 2, -1], [3, 0, -1]], "nearest_image_Å": 12.7, "means_over_directions_in_r²SCAN": {"optical_permittivity": 3.1, "static_permittivity": 10.1, "mean_longitudinal_optical_phonon_meV": 108}, "masses_of_one_band_and_valley_in_HSE06": {"electron": {"density_of_states": 0.38, "harmonic_mean": 0.38}, "hole": {"density_of_states": 2.1, "harmonic_mean": 0.9}}}, "notes_on_the_results": {"notes_with_values_in_HSE06_unless_they_name_another_method": ["This F_O–Ge_Al(+2) lies 0.21 eV above the lowest that was found at that charge, and so is metastable. The level between the two charges' lowest states is at 4.89 eV from the valence band's edge.", "F_O–Ge_Al(+1) is never the lowest charge (a negative U), by at least 0.27 eV: +2 and 0 are equal at 4.62 eV from the valence band's edge.", "In the search for starts this pair at +2 lay above its separated parts at every Fermi level, so there it isn't bound, and would last only while they can't move."]}, "run_times": ["HSE06 relaxation and search for lower electronic states in our DFT code, 4 runs (190 atoms): 17 to 30 s each on one H100.", "HSE06 in our DFT code: both charges' relaxations, the points of both curves, and the searches for lower electronic states (190 atoms): 135 s on one H100.", "HSE06 relaxation of the perfect supercell, and band edges in the primitive cell, in our DFT code (190 atoms): 22 s on one H200.", "HSE06 electron–phonon couplings with the band edges in our DFT code (190 atoms): 111 s on one H100.", "DD-r²SCAN in our DFT code: both charges' relaxations, the points of both curves, and the searches for lower electronic states (190 atoms): 185 s on one H100.", "DD-r²SCAN relaxation of the perfect supercell, and band edges in the primitive cell, in our DFT code (190 atoms): 15 s on one H100.", "HISS in our DFT code: both charges' relaxations, the points of both curves, and the searches for lower electronic states (190 atoms): 182 s on one H100.", "HISS relaxation of the perfect supercell, and band edges in the primitive cell, in our DFT code (190 atoms): 28 s on one H200.", "r²SCAN in our DFT code: both charges' relaxations, the points of both curves, and the searches for lower electronic states (190 atoms): 538 s on 32 vCPUs (Intel Xeon 6975P-C).", "r²SCAN relaxation of the perfect supercell, and band edges in the primitive cell, in our DFT code (190 atoms): 20 s on 32 vCPUs (Intel Xeon)."]}